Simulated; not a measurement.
{"formula": "Cu2SiS3", "space_group": "Cmc2_1", "property": "core-level shift in X-ray photoemission", "of": {"line": "S 2p", "reference": "2H-TaS₂, in space group 194"}, "method": {"name": "r²SCAN without spin–orbit coupling, with a core electron taken out of one atom in a supercell of 48 atoms, and the valence electrons relaxed (ΔSCF). Our own script subtracts the reference crystal's result", "program": "VASP 6.6.1, with our DFT code and pydefect 0.10.1 for a charged supercell's images", "known_error": "In our tests on 31 lines of mostly covalent crystals with a gap and no oxygen or halogen, it missed the measured shifts by 0.3 eV on average, usually too high, and by about 0.9 in diamond, AlN and ZnS, while in ionic oxides most shifts were about 1 eV too high."}, "notes": ["The hole leaves the supercell charged. The screening part includes a correction of +0.27 eV for its periodic images, with the electrons' permittivity of 7.5 to 8.3 that our DFT code gives in r²SCAN.", "Counted from the valence band's top, as the known error's measurements of such crystals are too, a shift tells as much of that top as of the atom's charge. Counted from the Fermi level, as most spectra are, the line would lie higher by up to that top's real distance from the conduction band. The top is r²SCAN's, whose error differs between kinds of state, so a small shift between two crystals with unlike tops may be the functional's.", "The sites of S are numbered as the structure lists them, and a value without a site is the mean over its atoms.", "A positive shift is a higher binding energy than the reference's. The initial-state part is from the level's depth in the ground state, and the screening part is positive where the hole is screened less well than in the reference. Satellites, vibrations and surfaces are left out.", "The level's depth is from the crystal's own cell, and the screening part from two runs of the supercell with the same settings, with the hole and without. There the hole's atom is a species of its own, and the others may have softer PAW files.", "The reference was calculated at its measured structure.", "The remaining notes are on the crystal's structure and ground state.", "r²SCAN puts Cu's and Ag's filled d levels too high, so such a compound's gap is typically 0.6 to 1.1 eV too narrow, and can close."], "values": {"binding_energy_from_the_valence_band_top_eV": 162.71, "binding_energy_shift_eV": 1.9, "initial_state_part_eV": 1.23, "screening_part_eV": 0.67, "binding_energy_from_the_valence_band_top_by_site_eV": {"S1": 163.25, "S2": 162.43}, "binding_energy_shift_by_site_eV": {"S1": 2.44, "S2": 1.62}, "initial_state_part_by_site_eV": {"S1": 1.82, "S2": 0.93}, "screening_part_by_site_eV": {"S1": 0.62, "S2": 0.7}, "counted_from": "the valence band's top", "reference_counted_from": "the Fermi level"}, "structure": {"cell": {"a": 10.912, "b": 6.351, "c": 6.043}, "sites": [["Cu", "8b", 0.1614, 0.1638, 0], ["Si", "4a", 0, 0.3309, 0.471], ["S", "4a", 0, 0.3448, 0.8429], ["S", "8b", 0.1616, 0.177, 0.375]], "relaxed_in": "r²SCAN", "starting_structure": "a calculated one from the Materials Project"}, "ground_state": {"method": "r²SCAN", "program": "our DFT code", "energy_above_hull_meV_per_atom": 8, "magnetic_order": "none"}, "run_times": {"this_property": ["Our DFT code, r²SCAN DFPT permittivity and Born charges with their ground state (12 atoms, 96 k-points, further k-points of its own for the field's response): 28 s on 16 vCPUs (AMD EPYC).", "pydefect, image-charge correction: 2 s on 4 vCPUs (AMD EPYC).", "Its runs, timed or not, include those on its reference."]}}